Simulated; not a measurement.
{"subject": "Diffusion of one Zr adatom at a B step (with a triangular microfacet) of Cu(111)", "series": ["Adatoms at a B step (with a triangular microfacet) of Cu(111), in which the adatom changes", "Zr adatoms at a B step (with a triangular microfacet) of metals' close-packed faces, in which the substrate's metal changes"], "substrate": "The cell has Cu₉₆ and one adatom, in 10.07 × 11.81 Å at 90°, and is 24.2 Å high. It was cut from the fcc crystal (a = 3.561 Å in r²SCAN+rVV10), with close-packed rows along x, and its lowest 48 atoms are held. The slab is the vicinal (3 3 2) face, whose straight steps have no kinks and lie only five or six rows apart. The clean slab was relaxed in each semilocal method, also from one random shake, which found nothing lower by over 0.02 eV. No other reconstruction was tried, whatever the real face does.", "method": {"r²SCAN+rVV10": "Plane-wave PAW in the DFT code, with a cutoff of 450 eV (the middle of a smooth one), 3 × 3 k-points centred on Γ, Gaussian smearing of 0.15 eV extrapolated to zero, and a dipole correction. Spin is collinear, with a free moment. Each site and saddle is converged to 0.03 eV/Å on DFT's own forces, and each saddle's DFT curvature along its path is negative or nearly zero, unless a doubt says otherwise. Forces had an SCF tolerance of 1e-6 eV an atom, which is looser than the default. Each energy had the default, and the program's search for lower electronic states.", "PBEsol": "Converged in the same way at its own lattice constant (+0.1%), with a cutoff of 420 eV. Its points began at r²SCAN+rVV10's, and it had no search of its own for other sites or paths.", "RPBE": "Converged in the same way at its own lattice constant (+3.2%), with a cutoff of 420 eV. Its points began at r²SCAN+rVV10's, and it had no search of its own for other sites or paths.", "search": "The learned potential PET-MAD-S v1.6.0, corrected to this case's 37 r²SCAN+rVV10 points, proposed the structures. From 17 unlike places it found 4 sites and traced 5 paths between sites, and 1 exchange with one surface atom, of which DFT followed the lowest if it came within about 0.6 eV of the hops. Every energy here is DFT's, but which sites a saddle joins, and the stability of each point in other directions, rest on that corrected potential.", "left_out": "The energies have no zero-point or thermal part, and no spin–orbit coupling. The cell is neutral, and the surface has no defects but those named."}, "known_errors": ["Against 5 measured barriers along steps, r²SCAN+rVV10's median error is 35% (0.27 eV), and against 10 measured Ehrlich–Schwoebel barriers it is 0.15 eV (120% of their mean size), with 0.68 eV the worst. PBEsol's are 39% and 136%, and RPBE's 30% and 98%. Always guessing the median measured value would err by 18% and 0.05 eV (44%), so both miss our marks. It was noticed afterwards that one measured descent probably counts from a trap at the step's brink. Counted so, r²SCAN+rVV10's median error falls to 0.10 eV (85%), which still misses. Real steps have kinks, at which descent can be easier. On flat faces, mostly of metals, r²SCAN+rVV10's barriers have a median error of 26% against 87 measurements, which misses our mark of 20%.", "Against 26 measured adsorption energies of metal atoms, nearly all on metals, r²SCAN+rVV10's median error is 26% (0.53 eV; always guessing the measured median gives 15%), and it binds too strongly in 21. That misses our mark of 10%.", "A harder search from other starts, begun on another potential, was made for 7 random cases of this sort (1 slower one had not ended, and may do worse). It changed none of 27 barriers by over 0.03 eV, and 1 more had a value in only one of the searches. Rearranged structures are only met by chance, and it met one over 0.1 eV below the usual search's lowest in none of those cases.", "In 4 random cases at steps, one more layer with a finer k-mesh and more vacuum changed barriers by a mean of 0.02 eV (4% of their mean size) and at most 0.05 eV, and adsorption energies by a mean of 0.01 eV (1% or less of their mean size) and at most 0.01 eV. It changed one case's Ehrlich–Schwoebel barriers by more, from +0.09 to -0.06 eV by a hop, and from -0.07 to -0.16 by exchange. Wider terraces weren't tried. "], "meanings": "An adsorption energy is from the clean slab and the free atom, and is negative where the atom binds. The terrace's hop runs along the step, between the first and second rows behind the edge's own. A barrier for descending counts from the lowest site at the brink, or from the terrace's if the brink has none. An Ehrlich–Schwoebel barrier is the descent's saddle less that of the terrace's hop. In an exchange the adatom takes the place of an atom of the edge, and pushes it out to the step's foot. Exchange on the terrace and along the foot isn't covered, though on some (100) faces it is the terrace's easier move.", "doubts": ["Some of these results are doubtful; see the notes after them."], "energies_eV": {"barrier for hopping on the terrace": {"r²SCAN+rVV10": 0.032, "PBEsol": 0.029, "RPBE": 0.029}, "barrier for hopping along the step's foot": {"r²SCAN+rVV10": 0.208, "PBEsol": 0.198, "RPBE": 0.178}, "barrier for descending by a hop": {"r²SCAN+rVV10": 0.994, "PBEsol": 1.152, "RPBE": 0.979}, "Ehrlich–Schwoebel barrier, by a hop": {"r²SCAN+rVV10": 0.962}, "barrier for descending by exchange": {"r²SCAN+rVV10": 0.082, "PBEsol": 0.041, "RPBE": 0.025}, "Ehrlich–Schwoebel barrier, by exchange": {"r²SCAN+rVV10": 0.05}, "energy at the step's foot, from the terrace": {"r²SCAN+rVV10": -1.119}, "adsorption energy at the step's foot": {"r²SCAN+rVV10": -5.322, "PBEsol": -6.122, "RPBE": -4.743}, "adsorption energy in the rearranged structure": {"r²SCAN+rVV10": -5.539}}, "agreement_between_methods": ["The barrier for hopping along the step's foot spans 0.030 eV among these 3 methods, or 15% of their mean size.", "The adsorption energy at the step's foot spans 1.379 eV among these 3 methods, or 26% of their mean size.", "Of descent by a hop and descent by exchange, descent by exchange is lower in r²SCAN+rVV10, PBEsol and RPBE."], "rates_per_second": {"about": "At 25, 100, 250 and 400 °C, for crossing one copy of that saddle from the site that its barrier counts from, by transition-state theory with no tunnelling or recrossing. Every method takes r²SCAN+rVV10's prefactors, which treat the adatom alone, on a held slab, as a quantum harmonic oscillator. The prefactors haven't been checked against measurements, and an error of 0.1 eV in a barrier changes a rate 49-fold at 25 °C and 5.6-fold at 400 °C.", "hopping on the terrace": {"prefactor": "1.9e12, 1.9e12, 1.9e12, 1.9e12 (from vibrations of 1.5, 2.8 and 5.1 THz at the site, and 2.2 and 5.1 THz across the saddle)", "note": "The barrier is under 3 kT from 25 °C in r²SCAN+rVV10, PBEsol and RPBE. The motion is then no longer by separate hops, and the rate is only a scale.", "r²SCAN+rVV10": "5.6e11, 7.1e11, 9.4e11, 1.1e12", "PBEsol": "6.2e11, 7.8e11, 1.0e12, 1.2e12", "RPBE": "6.2e11, 7.8e11, 1.0e12, 1.2e12", "fastest_over_slowest": "1.1, 1.1, 1.1, 1.1"}, "hopping along the step's foot": {"prefactor": "1.9e12, 1.9e12, 1.9e12, 1.9e12 (from vibrations of 2.4, 3.8 and 4.9 THz at the site, and 4.4 and 5.3 THz across the saddle)", "r²SCAN+rVV10": "5.9e8, 3.0e9, 1.9e10, 5.4e10", "PBEsol": "8.7e8, 4.1e9, 2.4e10, 6.4e10", "RPBE": "1.9e9, 7.6e9, 3.7e10, 9.0e10", "fastest_over_slowest": "3.2, 2.5, 1.9, 1.7"}, "descending by a hop": {"prefactor": "1.5e12, 1.5e12, 1.5e12, 1.5e12 (from vibrations of 1.5, 2.8 and 5.1 THz at the site, and 3.0 and 4.7 THz across the saddle)", "r²SCAN+rVV10": "2.4e-5, 5.8e-2, 4.1e2, 5.6e4", "PBEsol": "5.2e-8, 4.3e-4, 1.2e1, 3.6e3", "RPBE": "4.4e-5, 9.2e-2, 5.7e2, 7.2e4", "fastest_over_slowest": "8.4e2, 2.2e2, 46, 20"}, "descending by exchange": {"prefactor": "1.9e12, 1.9e12, 1.9e12, 1.9e12 (assumed to be that for hopping on the terrace, so these rates may be tenfold off or more)", "note": "The barrier is under 3 kT from 25 °C in PBEsol and RPBE, and from 100 °C in r²SCAN+rVV10. The motion is then no longer by separate hops, and the rate is only a scale.", "r²SCAN+rVV10": "7.9e10, 1.5e11, 3.1e11, 4.7e11", "PBEsol": "3.9e11, 5.4e11, 7.7e11, 9.5e11", "RPBE": "7.3e11, 8.8e11, 1.1e12, 1.2e12", "fastest_over_slowest": "9.2, 5.9, 3.5, 2.7"}}, "sites_and_saddles_in_r²SCAN+rVV10": {"terrace site": {"nearest_neighbours_A": "1 Cu at 2.44, 1 Cu at 2.46, 1 Cu at 2.64", "distance_beyond_the_edge's_row_A": -3.39, "height_over_the_edge's_row_A": 1.99, "most_displaced_atom_of_the_slab": "Cu, by 0.16 Å", "adatom's_Bader_charge_e": 1.12, "adatom's_Hirshfeld_moment_muB": 1.05, "cell's_moment_muB": 1.22, "change_in_the_work_function_eV": -0.98, "atoms_around_the_adatom_A": "Zr 0.00 0.00 0.00; Cu 0.96 -0.62 -2.16; Cu -0.43 1.69 -1.74; Cu -1.64 -0.56 -1.98; Cu 2.07 1.52 -1.54; Cu -0.37 -2.68 -2.35; Cu -2.89 1.56 -1.61; Cu -0.38 0.54 -3.93; Cu 3.41 -0.56 -2.01; Cu 0.88 3.69 -1.34"}, "saddle on the terrace": {"energy_over_the_terrace_site_eV": 0.032, "nearest_neighbours_A": "2 Cu at 2.49, 1 Cu at 2.52", "distance_beyond_the_edge's_row_A": -2.88, "height_over_the_edge's_row_A": 2.0, "most_displaced_atom_of_the_slab": "Cu, by 0.10 Å", "adatom's_Bader_charge_e": 1.1, "adatom's_Hirshfeld_moment_muB": 1.1, "cell's_moment_muB": 1.26, "change_in_the_work_function_eV": -1.0, "adatom's_rough_share_of_the_motion_along_the_path": 0.78, "atoms_around_the_adatom_A": "Zr 0.00 0.00 0.00; Cu 0.07 -1.12 -2.22; Cu -1.27 1.12 -1.82; Cu 1.39 1.10 -1.79; Cu -2.42 -1.05 -2.05; Cu 0.07 3.11 -1.41; Cu 2.57 -1.06 -2.07"}, "saddle of the descent by a hop": {"energy_over_the_terrace_site_eV": 0.994, "nearest_neighbours_A": "2 Cu at 2.44", "distance_beyond_the_edge's_row_A": 0.86, "height_over_the_edge's_row_A": 1.71, "most_displaced_atom_of_the_slab": "Cu, by 0.16 Å", "adatom's_Bader_charge_e": 0.92, "adatom's_Hirshfeld_moment_muB": 1.62, "cell's_moment_muB": 1.74, "change_in_the_work_function_eV": -1.02, "adatom's_rough_share_of_the_motion_along_the_path": 0.93, "atoms_around_the_adatom_A": "Zr 0.00 0.00 0.00; Cu -1.40 -0.57 -1.91; Cu 1.40 -0.57 -1.91; Cu 0.00 -2.61 -2.07; Cu 0.00 0.64 -3.55; Cu -3.80 -0.54 -1.81; Cu 3.80 -0.54 -1.81; Cu -2.54 -2.69 -2.12; Cu 2.54 -2.69 -2.12"}, "saddle of the descent by exchange": {"energy_over_the_terrace_site_eV": 0.082, "nearest_neighbours_A": "1 Cu at 2.47, 1 Cu at 2.48, 1 Cu at 2.49", "distance_beyond_the_edge's_row_A": -1.14, "height_over_the_edge's_row_A": 1.86, "most_displaced_atom_of_the_slab": "Cu, by 0.41 Å", "adatom's_Bader_charge_e": 1.13, "adatom's_Hirshfeld_moment_muB": 0.87, "cell's_moment_muB": 0.96, "change_in_the_work_function_eV": -1.01, "adatom's_rough_share_of_the_motion_along_the_path": 0.32, "atoms_around_the_adatom_A": "Zr 0.00 0.00 0.00; Cu 0.01 1.86 -1.62; Cu -1.31 -0.72 -1.99; Cu 1.32 -0.71 -1.98; Cu -2.41 1.41 -1.56; Cu 2.43 1.41 -1.56; Cu 0.01 -2.78 -2.25; Cu 0.01 0.48 -3.80"}, "site at the step's foot": {"energy_over_the_terrace_site_eV": -1.119, "nearest_neighbours_A": "3 Cu at 2.57, 1 Cu at 2.64, 1 Cu at 2.65", "distance_beyond_the_edge's_row_A": 2.3, "height_over_the_edge's_row_A": 0.09, "most_displaced_atom_of_the_slab": "Cu, by 0.11 Å", "adatom's_Bader_charge_e": 1.31, "adatom's_Hirshfeld_moment_muB": 0.47, "cell's_moment_muB": 0.61, "change_in_the_work_function_eV": -0.55, "atoms_around_the_adatom_A": "Zr 0.00 0.00 0.00; Cu 1.29 1.10 -1.93; Cu -1.29 1.10 -1.93; Cu 0.00 -1.11 -2.32; Cu 1.25 -2.29 -0.44; Cu -1.25 -2.29 -0.44; Cu 2.50 -1.04 -2.16; Cu -2.51 -1.04 -2.16; Cu 0.00 3.16 -1.47"}, "saddle along the step's foot": {"energy_over_the_terrace_site_eV": -0.91, "nearest_neighbours_A": "1 Cu at 2.40, 1 Cu at 2.47, 2 Cu at 2.71", "distance_beyond_the_edge's_row_A": 2.27, "height_over_the_edge's_row_A": 0.05, "most_displaced_atom_of_the_slab": "Cu, by 0.27 Å", "adatom's_Bader_charge_e": 1.33, "adatom's_Hirshfeld_moment_muB": 0.0, "change_in_the_work_function_eV": -0.53, "adatom's_rough_share_of_the_motion_along_the_path": 0.85, "atoms_around_the_adatom_A": "Zr 0.00 0.00 0.00; Cu 0.00 1.23 -2.07; Cu 0.00 -2.44 -0.38; Cu 1.23 -1.04 -2.17; Cu -1.24 -1.04 -2.17; Cu 2.47 1.05 -1.73; Cu -2.47 1.05 -1.73; Cu 2.45 -2.17 -0.39; Cu -2.45 -2.17 -0.39; Cu 1.27 3.21 -1.44; Cu -1.27 3.21 -1.44; Cu 0.00 -0.02 -4.15; Cu 0.00 -3.26 -2.64"}, "rearranged structure": {"energy_over_the_terrace_site_eV": -1.336, "nearest_neighbours_A": "1 Cu at 2.64, 1 Cu at 2.65, 1 Cu at 2.66, 1 Cu at 2.69, 2 Cu at 2.71, 1 Cu at 2.73, 1 Cu at 2.76", "distance_beyond_the_edge's_row_A": 0.26, "height_over_the_edge's_row_A": 0.32, "most_displaced_atom_of_the_slab": "Cu, by 2.84 Å, with its neighbours 1 Cu at 2.33, 1 Cu at 2.41, 1 Cu at 2.44, 1 Cu at 2.60, 1 Zr at 2.69 Å", "adatom's_Bader_charge_e": 1.45, "adatom's_Hirshfeld_moment_muB": 0.0, "change_in_the_work_function_eV": -0.3, "atoms_around_the_adatom_A": "Zr 0.00 0.00 0.00; Cu -2.60 -0.23 -0.39; Cu 2.62 -0.26 -0.30; Cu -1.26 0.98 -2.12; Cu 1.80 2.00 -0.01; Cu 1.30 0.96 -2.17; Cu -1.25 -2.32 -0.64; Cu 1.29 -2.32 -0.64; Cu 0.03 -1.17 -2.50; Cu 0.07 3.06 -1.63; Cu -2.48 -1.21 -2.57; Cu 2.55 -1.21 -2.55"}}, "clean_surface": {"work_function_eV": {"r²SCAN+rVV10": 4.74, "PBEsol": 4.77, "RPBE": 4.43}}, "free_atom": {"moment_muB": {"r²SCAN+rVV10": 4.0, "PBEsol": 4.0, "RPBE": 2.0}, "note": "Each is that method's lowest state, while the real atom has 2 unpaired electrons (by ASE's table)."}, "notes_on_the_results": {"doubts": ["The search met a structure in which the atom has gone beneath the surface, or displaced or reacted with its atoms, and which is 0.22 eV lower in r²SCAN+rVV10. So any barriers are those of a metastable adatom. In r²SCAN+rVV10 that structure is the exchange's end."]}, "run_times": ["r²SCAN+rVV10 relaxation of a bulk metal in the DFT code (1 atoms): 8 s on 8 vCPUs (AMD EPYC).", "r²SCAN+rVV10 relaxation of a clean slab (96 atoms): 491 s on 16 vCPUs (AMD EPYC).", "search for sites and paths on the learned potential PET-MAD-S v1.6.0 (97 atoms): 328 s on 8 vCPUs (Intel Xeon).", "r²SCAN+rVV10 single points that steer the search in the DFT code, 8 runs (97 atoms): 189 to 635 s each on 16 vCPUs (AMD EPYC, AMD EPYC 9755, Intel Xeon, Intel Xeon 6975P-C).", "search for sites and paths on the learned potential PET-MAD-S v1.6.0, corrected to the DFT points so far, 4 runs (97 atoms): 527 to 1,130 s each on 8 vCPUs (AMD EPYC).", "r²SCAN+rVV10 points that settle a minimum, and its search for lower states, in the DFT code, 4 runs (97 atoms): 625 to 1,983 s each on 16 vCPUs (AMD EPYC, Intel Xeon).", "r²SCAN+rVV10 points that settle a saddle, and its search for lower states, in the DFT code, 5 runs (97 atoms): 1,192 to 2,146 s each on 16 vCPUs (AMD EPYC, Intel Xeon).", "r²SCAN+rVV10 single point of a clean slab, with the search for lower states, in the DFT code (96 atoms): 538 s on 16 vCPUs (AMD EPYC).", "r²SCAN+rVV10 states of a free atom in the DFT code (1 atoms): 291 s on 8 vCPUs (AMD EPYC).", "r²SCAN+rVV10 single points for the adatom's vibrations in the DFT code, 5 runs (97 atoms): 860 to 1,079 s each on 16 vCPUs (AMD EPYC, Intel Xeon).", "PBEsol relaxation of a bulk metal in the DFT code (1 atoms): 7 s on 8 vCPUs (AMD EPYC).", "PBEsol relaxation of a clean slab, 2 runs (96 atoms): 31 to 380 s each on 16 vCPUs (AMD EPYC).", "PBEsol single point of a clean slab, with the search for lower states, in the DFT code (96 atoms): 314 s on 16 vCPUs (AMD EPYC).", "PBEsol states of a free atom in the DFT code (1 atoms): 100 s on 8 vCPUs (AMD EPYC).", "PBEsol points that settle a minimum, and its search for lower states, in the DFT code, 2 runs (97 atoms): 611 to 1,571 s each on 16 vCPUs (Intel Xeon).", "PBEsol points that settle a saddle, and its search for lower states, in the DFT code, 5 runs (97 atoms): 925 to 2,246 s each on 16 vCPUs (AMD EPYC, Intel Xeon).", "RPBE relaxation of a bulk metal in the DFT code (1 atoms): 6 s on 8 vCPUs (AMD EPYC).", "RPBE relaxation of a clean slab, 2 runs (96 atoms): 41 to 372 s each on 16 vCPUs (AMD EPYC).", "RPBE single point of a clean slab, with the search for lower states, in the DFT code (96 atoms): 398 s on 16 vCPUs (AMD EPYC).", "RPBE states of a free atom in the DFT code (1 atoms): 22 s on 8 vCPUs (AMD EPYC).", "RPBE points that settle a minimum, and its search for lower states, in the DFT code, 2 runs (97 atoms): 548 to 1,206 s each on 16 vCPUs (AMD EPYC, Intel Xeon).", "RPBE points that settle a saddle, and its search for lower states, in the DFT code, 5 runs (97 atoms): 1,246 to 1,849 s each on 16 vCPUs (AMD EPYC, Intel Xeon)."]}